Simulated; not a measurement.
{"formula": "IrPd3B2", "space_group": "Pm", "property": "electric field gradients and quadrupole couplings", "method": {"name": "r²SCAN", "program": "our DFT code", "known_error": "These runs use's own PAW data, which differ from the ground state's."}, "notes": ["The gradients are for atoms at rest. Vzz is the tensor's principal value of largest size. A coupling is the size of eQVzz/h, for the isotope's tabulated quadrupole moment Q (Stone, IAEA, INDC(NDS)-0833, 2021). A site's number counts its element's sites in the structure's order.", "Spin–orbit coupling is left out, which can move the gradients at and beside Ir. In our tests it moved some heavy elements' by next to nothing, and Bi's in Bi₂Se₃ by over half."], "structure": {"cell": {"a": 4.827, "b": 3.211, "c": 4.903, "beta": 92.2}, "sites": [["Ir", "1a", 0, 0, 0], ["Pd", "1a", 0.2788, 0, 0.5066], ["Pd", "1b", 0.4954, 0.5, 0.9958], ["Pd", "1b", 0.7781, 0.5, 0.5017], ["B", "1a", 0.6474, 0, 0.7543], ["B", "1b", 0.1193, 0.5, 0.2301]], "relaxed_in": "r²SCAN", "starting_structure": "a calculated one from the Open Quantum Materials Database"}, "values": {"sites": {"Ir": {"Vzz_1e21_V_per_m2": -12.4, "asymmetry": 0.3, "Vzz_axis": "towards a neighbouring B", "isotope": "191Ir", "quadrupole_coupling_size_MHz": 244, "highest_NQR_line_MHz": 124}, "Pd1": {"Vzz_1e21_V_per_m2": 3.98, "asymmetry": 0.8, "isotope": "105Pd", "quadrupole_coupling_size_MHz": 63.6, "highest_NQR_line_MHz": 17.4}, "Pd2": {"Vzz_1e21_V_per_m2": -5.12, "asymmetry": 0.66, "isotope": "105Pd", "quadrupole_coupling_size_MHz": 81.7, "highest_NQR_line_MHz": 22.9}, "Pd3": {"Vzz_1e21_V_per_m2": 5.79, "asymmetry": 0.76, "isotope": "105Pd", "quadrupole_coupling_size_MHz": 92.4, "highest_NQR_line_MHz": 25.4}, "B1": {"Vzz_1e21_V_per_m2": -0.77, "asymmetry": 0.8, "isotope": "11B", "quadrupole_coupling_size_MHz": 0.751, "highest_NQR_line_MHz": 0.414}, "B2": {"Vzz_1e21_V_per_m2": -0.93, "asymmetry": 0.7, "isotope": "11B", "quadrupole_coupling_size_MHz": 0.915, "highest_NQR_line_MHz": 0.494}}}, "ground_state": {"method": "r²SCAN", "program": "our DFT code", "energy_above_hull_meV_per_atom": 51, "magnetic_order": "none"}, "notes_on_the_results": {"notes": ["By Löwdin's projections in our DFT code, Ir's d orbitals hold 7.95 electrons, and dxy + dx²−y² − (dxz + dyz)/2 − dz² is +0.22, with z along the axis of Vzz. These counts move charge from anions to cations, so they compare only between sites with like neighbours, and to about 0.03 electron. A positive imbalance makes Vzz more positive, but uneven p orbitals, which aren't counted, often outweigh it.", "The gradient at Pd1, Pd2 and Pd3 is what is left of large parts that cancel. In our repeats of gradients over 0.3 × 10²¹ V/m² that passed our other checks, our DFT code's and VASP's sizes differed by over a quarter at 3 of 36 sites of Pd.", "The gradient at Ir is less sure than the known error says.", "At Pd1, Pd2, Pd3, B1 and B2, a coarser mesh of k-points may change the gradient by up to a quarter, or by 0.04 × 10²¹ V/m² where it is small."]}, "run_times": {"this_property": ["Our DFT code, r²SCAN single point with electric field gradients (6 atoms, 5,184 k-points): 4.8 min on 4 vCPUs (Intel Xeon).", "Our DFT code, r²SCAN single point with electric field gradients on a coarser k-mesh as a check (6 atoms, 2,420 k-points): 1.9 min on 4 vCPUs (Intel Xeon).", "Our DFT code, r²SCAN single point (6 atoms, 1,100 k-points): 34 s on 4 vCPUs (Intel Xeon).", "Together these used 29 vCPU-minutes."]}}